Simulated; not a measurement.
{"formula": "C24H30Cd2N2O10", "space_group": "P-1", "property": "effective masses", "method": {"name": "r²SCAN+rVV10 without spin–orbit coupling or phonons, as the bare bands' conductivity masses, averaged over each edge's carriers at 300 K", "program": "The DFT code and BoltzTraP2 26.3.1"}, "notes": ["A carrier's mass is the harmonic mean over directions.", "The distance to the next band is the least at one k-point, among the states within 0.1 eV of the edge.", "A density-of-states mass gives the effective density of states at 300 K, and can lie under the conductivity mass where a band isn't parabolic.", "Values are capped at 50 mₑ. A heavier mass is only rough, and the interpolation's noise can make it far too light.", "Coordinates of k are in the reciprocal axes of the conventional cell.", "The remaining notes are on the crystal's structure and ground state.", "The gap in r²SCAN+rVV10 is typically 20 to 30% too narrow, by our tests."], "caution": "Some of these results are doubtful; see the notes after them.", "values": {"electron_mass_mₑ": 4.4, "electron_masses_by_direction_mₑ": {"at 6° from a": 2.2, "at 13° from c": 4.6, "normal to the ac plane": "over 50"}, "electron_density_of_states_mass_mₑ": 6.2, "effective_density_of_conduction_states_at_300_K_per_cm3": 3.8e+20, "conduction_bottom_at": "zone-boundary point k = (0.5, 0, −0.5)", "distance_to_the_next_conduction_band_eV": 0.0, "hole_mass_mₑ": 13, "hole_masses_by_direction_mₑ": {"at 15° from a": 7.2, "at 18° from b": 15, "at 13° from the normal to the ab plane": 38}, "hole_density_of_states_mass_mₑ": 7.1, "effective_density_of_valence_states_at_300_K_per_cm3": 4.7e+20, "valence_top_at": "Γ", "distance_to_the_next_valence_band_eV": 0.12}, "structure": {"cell": {"a": 5.774, "b": 9.595, "c": 12.043, "alpha": 106.26, "beta": 108.92, "gamma": 91.7}, "sites": [["N", "2i", 0.0165, -0.0025, 0.3815], ["H", "2i", 0.0417, 0.3745, 0.3085], ["H", "2i", 0.0968, 0.7939, 0.5793], ["H", "2i", 0.038, 0.3758, 0.9437], ["H", "2i", 0.1615, 0.0502, 0.6717], ["H", "2i", 0.1374, 0.792, 0.3776], ["H", "2i", 0.1757, 0.4463, 0.1552], ["H", "2i", 0.2021, 0.8919, 0.9404], ["H", "2i", 0.1858, 0.1891, 0.5272], ["H", "2i", 0.1911, 0.5483, 0.5383], ["H", "2i", 0.3096, 0.8502, 0.8317], ["H", "2i", 0.3281, 0.9414, 0.501], ["H", "2i", 0.4516, 0.4625, 0.5797], ["H", "2i", 0.3221, 0.1911, 0.9448], ["H", "2i", 0.423, 0.6731, -0.0107], ["H", "2i", 0.53, 0.352, 0.7409], ["Cd", "2i", 0.1855, 0.0563, 0.2504], ["C", "2i", -0.0014, 0.1343, 0.4715], ["C", "2i", 0.0215, 0.4917, 0.1782], ["C", "2i", 0.0548, 0.5498, 0.7362], ["C", "2i", 0.0997, 0.4095, 0.878], ["C", "2i", 0.1364, 0.8944, 0.446], ["C", "2i", 0.2554, 0.4945, 0.7073], ["C", "2i", 0.345, 0.5422, 0.6184], ["C", "2i", 0.3024, 0.3536, 0.8512], ["C", "2i", 0.3763, 0.3965, 0.7649], ["C", "2i", 0.4143, 0.8469, 0.1421], ["C", "2i", 0.5036, 0.6907, 0.6706], ["C", "2i", 0.4461, 0.2584, 0.922], ["O", "2i", 0.1965, 0.9106, 0.8628], ["O", "2i", 0.2163, 0.8815, 0.0772], ["O", "2i", 0.4079, 0.2693, 0.4005], ["O", "2i", 0.5469, 0.7692, 0.7806], ["O", "2i", 0.5039, 0.0976, 0.7422]], "relaxed_in": "r²SCAN+rVV10", "starting_structure": "a measured one from the Crystallography Open Database"}, "ground_state": {"method": "r²SCAN+rVV10", "program": "dft", "energy_above_hull_meV_per_atom": 117, "magnetic_order": "none"}, "notes_on_the_results": {"notes": ["Electrons, whose edge lies at the zone-boundary point k = (0.5, 0, −0.5): 2.23 mₑ at 6° from a, 4.61 at 13° from c and 61 normal to the ac plane, with a harmonic mean of 4.40. Their density-of-states mass, with all bands and valleys, is 6.17 mₑ. At the edge's own wavevector, the next band lies 0.05 eV higher. Among the states within 0.1 eV of the edge, that vertical distance falls to zero.", "HSE06 puts the valence top at zone-boundary point k = (0.5, 0, −0.5), so the holes' masses may differ from these.", "The remaining notes are on the crystal's structure and ground state.", "The crystal's relaxation moved far from the starting structure.", "Its volume ends 7% smaller than in the measured structure from which it began. The calculation leaves out thermal and zero-point expansion."], "on_the_method": {"known_error": "We have no test on bands as narrow as its electrons' and holes', whose masses depend strongly on the functional, and whose real carriers often hop as small polarons."}}, "run_times": {"this_property": ["r²SCAN+rVV10 single point with band energies, 5 runs (68 atoms, 16 k-points): from 22 s (bands at 50 k-points) to 95 s (bands at 320 k-points) on 16 vCPUs (AMD EPYC), summing to 5.0 min.", "BoltzTraP2, band interpolation and Boltzmann transport (68 atoms, 9 bands, 440 irreducible k-points): 5 s on 4 vCPUs (AMD EPYC).", "Together these used 80 vCPU-minutes."]}}